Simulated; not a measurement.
{"material": "amorphous Ni₅₅Hf₂₅Zr₂₀", "nominal_atomic_percent": {"Hf": 25.0, "Ni": 55.0, "Zr": 20.0}, "how_its_cells_were_made": "The learned potential PET-MAD-S 1.6 cooled 6 melts of about 100 atoms (starting temperature 2100 to 2400 K) at 17 to 19 K/ps, with its pressure corrected to DFT's, to 45% of their starting temperature, and then to 300 K in a few ps. VASP, in r²SCAN at one k-point, without spin, then relaxed each glass's atoms and volume at 0 K. So fast a quench leaves more disorder than a real glass has, and the composition may really crystallise or unmix.", "cell": "Number 1 of 6. One cell's values scatter about the glass's.", "atoms_in_the_cell": {"Hf": 25, "Ni": 55, "Zr": 20}, "structure": {"method": "A learned potential's quench, relaxed in r²SCAN by VASP.", "cubic_cell_side_angstrom": 11.595, "positions_angstrom": {"Hf": [[6.6, 0.28, 4.07], [8.83, 10.32, 5.79], [0.1, 9.79, 7.06], [7.06, 10.78, 8.64], [9.84, 2.7, 6.3], [1.24, 6.36, 11.41], [3.8, 6.88, 3.71], [11.29, 5.03, 4.03], [4.12, 1.02, 10.0], [3.18, 9.85, 2.67], [11.52, 10.59, 10.5], [6.7, 7.74, 5.09], [8.47, 1.41, 0.95], [11.26, 10.45, 3.68], [9.22, 9.9, 1.18], [10.93, 3.76, 0.94], [0.85, 7.78, 2.67], [1.86, 0.64, 5.15], [10.89, 1.87, 3.39], [7.85, 5.33, 1.17], [8.12, 5.7, 9.57], [5.71, 7.85, 8.84], [1.94, 3.99, 7.25], [1.48, 7.0, 6.11], [6.88, 3.56, 7.51]], "Ni": [[0.16, 8.1, 9.6], [9.14, 4.72, 7.48], [7.62, 1.03, 6.62], [1.71, 0.45, 2.47], [10.61, 6.13, 1.67], [4.43, 4.23, 3.81], [7.94, 9.56, 3.5], [10.24, 6.05, 10.93], [8.34, 2.2, 4.28], [10.99, 8.19, 0.37], [1.86, 8.79, 11.41], [3.5, 6.5, 8.05], [8.98, 11.17, 10.52], [4.02, 10.88, 4.91], [3.8, 6.92, 10.49], [6.7, 10.73, 1.62], [0.65, 10.08, 1.38], [5.96, 2.82, 5.19], [6.19, 5.84, 3.23], [1.79, 4.04, 0.54], [4.53, 10.43, 8.5], [6.26, 10.26, 6.15], [9.27, 3.96, 2.83], [8.61, 7.53, 0.3], [2.52, 10.63, 7.03], [1.92, 9.33, 4.86], [11.18, 8.28, 4.92], [6.31, 6.79, 11.1], [2.74, 1.5, 7.81], [10.87, 0.48, 1.31], [0.71, 2.91, 5.33], [3.29, 7.63, 1.29], [9.05, 0.07, 3.16], [10.83, 0.44, 5.74], [7.71, 8.61, 7.4], [2.58, 11.06, 0.28], [7.2, 9.36, 11.02], [5.51, 9.52, 3.74], [7.06, 6.2, 7.21], [6.58, 0.29, 11.03], [4.43, 3.23, 8.06], [1.87, 5.58, 2.36], [3.43, 2.88, 5.63], [2.2, 4.97, 4.84], [9.73, 11.28, 8.02], [2.15, 11.2, 9.35], [1.3, 6.02, 8.75], [4.26, 1.49, 3.84], [5.48, 5.3, 9.16], [3.85, 2.84, 0.44], [10.58, 1.68, 10.79], [10.6, 6.42, 8.51], [8.88, 3.65, 11.06], [11.36, 5.01, 6.63], [6.24, 1.53, 8.85]], "Zr": [[2.33, 3.0, 2.95], [9.3, 8.65, 9.46], [1.38, 1.61, 11.52], [4.66, 0.74, 1.43], [6.25, 8.09, 1.77], [4.45, 5.34, 1.02], [4.58, 9.65, 11.21], [3.08, 4.21, 9.96], [6.19, 3.31, 10.83], [9.55, 7.07, 6.37], [8.77, 1.83, 9.2], [4.91, 0.89, 6.66], [4.14, 8.7, 6.24], [0.31, 1.16, 8.2], [9.19, 7.41, 3.24], [4.72, 5.34, 6.22], [7.85, 4.85, 4.83], [2.5, 8.67, 8.94], [11.15, 4.06, 9.43], [6.31, 3.08, 2.52]]}}, "density": {"method": "The volume that VASP's r²SCAN gave after the learned potential's quench.", "known_error": "Against 31 measured amorphous metals it was 3% high on average, and its root-mean-square error in a change was 9%.", "g_per_cm3": 10.1}, "resistivity": {"method": "Calculated by the Kubo–Greenwood formula, in r²SCAN without spin, by our plane-wave PAW DFT code, at 500 eV on a shifted 3×3×3 mesh. The formula's delta function is broadened to a half-width of 0.1 eV at 1/e of its height. The conductivity is averaged over the axes. The structure is VASP's relaxed one, with no thermal motion, so the temperature enters only by the Fermi function. Spin–orbit coupling, localisation beyond the cell, and a real sample's impurities, voids and surfaces are left out.", "known_error": "It narrowly missed our bar on 93 measured amorphous metals with under 40% of Mn, Fe and Co. It was about 10% low on average, and the root-mean-square error of the logarithm was 26% (32% among films), against 53% for one constant. By a split made afterwards, the 71 that are based on transition metals give 21% against 28%, with 83% of clearly different pairs in the right order, where our bar is 85%. All ten that measure over 300 µΩ cm came out at 0.4 to 0.7 of that. Only one of the 93 held nitrogen, and none was a boride or phosphide of an early transition metal.", "cautions": ["Some of these results are doubtful; see the notes after them."], "at_300_k_microohm_cm": 185.0, "at_other_broadenings_microohm_cm": {"0.05 eV": 189.0, "0.2 eV": 181.0, "0.4 eV": 173.0}, "notes_on_the_results": {"cautions": ["In this cell, the program found no broadening at which the conductivity is level at 300 K.", "Among the checked alloys that were calculated at 100 to 200 µΩ cm, one constant did as well as this method (22%), so a small difference from another such alloy may not be real."]}}, "density_of_states": {"method": "Our sums over the same levels, in r²SCAN without spin, by our plane-wave PAW DFT code, each broadened by exp(−x²/s²) with s = 0.15 eV, and counting both spins.", "known_error": "It wasn't checked against measurements. A measured Sommerfeld coefficient is larger than the bare one, by the electrons' coupling to vibrations and spins.", "at_the_fermi_level_per_ev_and_atom": 0.74}, "run_times": ["r²SCAN ground state and Kubo–Greenwood sums in our DFT code (100 atoms): 413 s on 16 vCPUs (AMD EPYC)."]}